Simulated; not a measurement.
{"formula": "EuZn", "space_group": "Pm-3m", "property": "Mössbauer parameters", "of": {"nucleus": "151Eu"}, "method": {"name": "r²SCAN", "program": "dft", "known_error": "In our tests its isomer shifts missed 26 measured ones by 1.3 mm/s on average, of a range of 14."}, "notes": ["The parameters are for atoms at rest. Velocities are for the γ ray of 21.54 keV. The coupling is eQVzz, for the ground level's tabulated quadrupole moment Q of +903 mb (Stone, IAEA, INDC(NDS)-0833, 2021).", "The isomer shift is against EuF₃, from the density at the nucleus by a straight line that is fitted to the measured shifts of 26 sites. It spreads the shifts of Eu(II) about half as widely again as they are measured. For Eu(III) it has held only in oxides and a fluoride. Beside Cl and Br, r²SCAN left that ion partly divalent, and its shift 4 mm/s too low. We haven't compared this nucleus's calculated couplings with measured ones.", "Spin–orbit coupling is left out, which can move the gradients at and beside Eu. In our tests it moved some heavy elements' by next to nothing, and Bi's in Bi₂Se₃ by over half.", "The gradients are those of the magnetic state, whose order, uneven filling of the orbitals or slight distortion can give a site a gradient or an asymmetry that the structure's symmetry forbids.", "In a metal, Eu that is really trivalent or of intermediate valence can come out too nearly divalent, with a shift that is several mm/s too low.", "The remaining notes are on the crystal's structure and ground state.", "r²SCAN puts Eu's filled 4f levels too high, which narrows the gap of a compound of divalent Eu or closes it, and its volume can be 5% too small.", "r²SCAN can choose the wrong magnetic order in a metal."], "caution": "The crystal's structure or ground state is in some doubt; see the notes after the results.", "structure": {"cell": {"a": 3.719}, "sites": [["Eu", "1a", 0, 0, 0], ["Zn", "1b", 0.5, 0.5, 0.5]], "relaxed_in": "r²SCAN", "starting_structure": "a measured one from the Crystallography Open Database"}, "values": {"sites": {"Eu": {"isomer_shift_mm_per_s": -5.9, "quadrupole_coupling_mm_per_s": -2.69, "Vzz_1e21_V_per_m2": -2.14, "asymmetry": 0, "Vzz_axis": "along ⟨100⟩"}}}, "ground_state": {"method": "r²SCAN", "program": "dft", "energy_above_hull_meV_per_atom": 0, "magnetic_order": "antiferromagnetic"}, "notes_on_the_results": {"notes": ["No hyperfine field is given, since in our tests at Eu and Gd its contact part was 3 to 8 times the whole measured field.", "The structure's symmetry would allow no gradient at Eu, but the magnetic order, or a distortion too slight to be shown, breaks that symmetry.", "The remaining notes are on the crystal's structure and ground state.", "Its volume ends 7% smaller than in the measured structure from which it began, which is beyond the usual error.", "Learned potentials relaxed some other structures of this formula and put them higher, and DFT didn't calculate them, so one may still be lower.", "In its magnetic order, a distortion strains the crystal by up to 0.9%, which is averaged out in the structure that is given."]}, "run_times": {"this_property": ["r²SCAN single point with electric field gradients, 2 runs (4 atoms, spin-polarised): 21 s (3,630 k-points) and 56 s (9,450 k-points) on 16 vCPUs (AMD EPYC)."]}}